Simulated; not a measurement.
{"formula": "LaY2Ag2Al7", "space_group": "R-3m", "property": "orbital make-up of the electronic states", "method": {"name": "r²SCAN, with Löwdin's projections of the states", "program": "our DFT code", "known_error": "In our tests on 61 crystals, our DFT code and VASP agreed within 0.05 eV on a centre and 1 point on a share nine times in ten, but another choice of orbitals often changes a share by 10 to 60% of itself, and typically moves a centre by 0.1 eV, or by 0.3 for an early metal's d and 0.7 for a metal's p."}, "notes": ["Our DFT code projects the states on free atoms' orbitals, made orthogonal by Löwdin's method, and our own script averages over energy, so counts and shares are approximate.", "A shell's centre is the mean energy of the middle 80% of its filled states, over all its element's atoms, and its marks are the means around their 10% and 90% points. Its count includes its share of the bonds, so a formally empty shell has one too.", "Energies are from the Fermi level, and states are counted down to −12 eV, or −17 for La 5d, Y 4d and Al 3p. A shell may have gaps between its marks, so its centre is a mean and needn't be a level. Weight in a distant band can pull a mark far out, and the centre too.", "Densities of states are of both spins, and are converged to about 5%, except beside narrow peaks and in dips. Those at the Fermi level are averaged over about 0.1 eV, so beside a steep edge they take in its tail.", "The rest of the states lies in shells that aren't named, such as most elements' outer s, or in no orbital, as between the atoms. Most metals' empty p shells aren't projected on, so their neighbours' counts and shares take in part of that weight.", "The d shells of La and Y are wide enough to take in part of the neighbours' states, so their weight in the filled states and at the Fermi level can be too high.", "The f shell of La is empty in the free atom, so its count is mixed in from other states, and its weight in the filled states and at the Fermi level depends much on the projection."], "structure": {"cell": {"a": 5.596, "c": 26.465}, "sites": [["La", "3a", 0, 0, 0], ["Y", "6c", 0, 0, 0.1422], ["Ag", "6c", 0, 0, 0.3358], ["Al", "3b", 0, 0, 0.5], ["Al", "18h", 0.1628, 0.8372, 0.2492]], "relaxed_in": "r²SCAN", "starting_structure": "a calculated one from the Open Quantum Materials Database"}, "values": {"filled_shells": {"La 5d": {"electrons_per_atom": 2.3, "centre_eV": -2.24, "lower_mark_eV": -6.4, "upper_mark_eV": -0.3}, "La 4f": {"electrons_per_atom": 0.1, "centre_eV": -1.89, "lower_mark_eV": -5.9, "upper_mark_eV": -0.2}, "Y 4d": {"electrons_per_atom": 2.2, "centre_eV": -1.78, "lower_mark_eV": -5.3, "upper_mark_eV": -0.2}, "Ag 4d": {"electrons_per_atom": 9.7, "centre_eV": -5.76, "lower_mark_eV": -6.6, "upper_mark_eV": -4.7}, "Al 3p": {"electrons_per_atom": 2.3, "centre_eV": -3.12, "lower_mark_eV": -7.1, "upper_mark_eV": -0.7}}, "states_at_the_fermi_level_per_eV_per_atom": 0.39, "mean_states_per_eV_per_atom_in_ranges_from_the_fermi_level": {"−1.5 to 0 eV": 0.48, "−0.3 to 0 eV": 0.46, "0 to 0.3 eV": 0.29, "0 to 1.5 eV": 0.38}, "shares_at_the_fermi_level_percent": {"Y 4d": 36, "Al 3p": 35, "La 5d": 16, "Ag 4d": 2, "La 4f": 2, "the rest": 10}, "states_at_the_fermi_level_per_eV_per_atom_of_its_element": {"La 5d": 0.73, "La 4f": 0.076, "Y 4d": 0.83, "Ag 4d": 0.042, "Al 3p": 0.23}}, "ground_state": {"method": "r²SCAN", "program": "our DFT code", "energy_above_hull_meV_per_atom": 0, "magnetic_order": "none"}, "notes_on_the_results": {"notes": ["Within 1.5 eV of the Fermi level the density of states, per eV and atom and averaged over about 0.1 eV, is highest (0.81) at the upper end of that range. Within 1.5 eV of the Fermi level it is lowest (0.19) at +0.70 eV."]}, "run_times": {"this_property": ["Our DFT code, r²SCAN single point with density of states (12 atoms, 8×8×8 k-mesh, 14×14×14 k-mesh for the density of states): 30 s on 16 vCPUs (AMD EPYC)."]}}